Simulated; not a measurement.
{"formula": "C2H4N6O", "space_group": "Pnn2", "property": "Bader charges", "method": {"name": "r²SCAN+rVV10, with Bader's analysis of the density", "program": "our DFT code", "known_error": "In our tests on over 100 crystals, our DFT code's and VASP's mean charges of an element differed by 0.01 e in the median, and by about 0.3 e at most, in perchlorates, where our DFT code's match a calculation with all the electrons."}, "notes": ["Sites are numbered by element in the order of the structure's list, and are given only where an element's atoms differ by 0.05 e or more.", "A Bader charge is not an oxidation state: in a salt it's usually smaller, and in an alloy it also counts how the atoms share the space.", "Our own script averages the atoms' charges, and gives any maximum of the density on a bond between two like atoms of a non-metal or metalloid to those atoms.", "The remaining notes are on the crystal's structure and ground state.", "In a crystal of molecules, the gap in r²SCAN+rVV10 was typically 35 to 45% narrower than by G₀W₀ in our tests."], "structure": {"cell": {"a": 10.138, "b": 11.963, "c": 4.071}, "sites": [["C", "4c", 0.0263, 0.2167, 0], ["C", "4c", 0.2457, 0.5453, 0.2924], ["H", "4c", 0.0365, 0.092, 0.337], ["H", "4c", 0.1228, 0.8593, 0.2444], ["H", "4c", 0.1605, 0.494, 0.3635], ["H", "4c", 0.1783, 0.6631, 0.6395], ["O", "4c", 0.1734, 0.0179, 0.5851], ["N", "4c", 0.0245, 0.8584, 0.2024], ["N", "4c", 0.0323, 0.6968, 0.8523], ["N", "4c", 0.0618, 0.3543, 0.6696], ["N", "4c", 0.1543, 0.2183, 0.9043], ["N", "4c", 0.1735, 0.3058, 0.6935], ["N", "4c", 0.25, 0.1418, 0.9675]], "relaxed_in": "r²SCAN+rVV10", "starting_structure": "a measured one from the Crystallography Open Database"}, "values": {"mean_charges_e": {"C": 1.6, "H": 0.42, "O": -1.24, "N": -0.61}, "charges_of_unlike_sites_e": {"C1": 1.68, "C2": 1.51, "H1": 0.51, "H2": 0.5, "H3": 0.14, "H4": 0.54, "N1": -1.33, "N2": -0.74, "N3": -0.09, "N4": -0.51, "N5": -0.11, "N6": -0.86}, "mean_basin_volumes_Å3": {"C": 5.8, "H": 3.4, "O": 17.9, "N": 13.2}}, "ground_state": {"method": "r²SCAN+rVV10", "program": "our DFT code", "energy_above_hull_meV_per_atom": 312, "magnetic_order": "none"}, "run_times": {"this_property": ["Our DFT code, r²SCAN+rVV10 single point with Bader charges (52 atoms, 84 k-points): 30 s on 16 vCPUs (AMD EPYC)."]}}